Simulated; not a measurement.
{"formula": "K2MgPt2O6", "space_group": "C2/m", "property": "electric field gradients and quadrupole couplings", "method": {"name": "r²SCAN", "program": "dft", "known_error": "In our tests on 74 crystals, 83 quadrupole couplings of various elements lay typically 10% from the measured ones, and within 25% four times in five, though small ones can be far off."}, "notes": ["The gradients are for atoms at rest. Vzz is the tensor's principal value of largest size. A coupling is the size of eQVzz/h, for the isotope's tabulated quadrupole moment Q (Stone, IAEA, INDC(NDS)-0833, 2021). A site's number counts its element's sites in the structure's order.", "Spin–orbit coupling is left out, which can move the gradients at and beside Pt. In our tests it moved some heavy elements' by next to nothing, and Bi's in Bi₂Se₃ by over half.", "The remaining notes are on the crystal's structure and ground state.", "In our tests on compounds of Rh, Ir, Pd, Pt or Au with oxygen or a halogen, the gap in r²SCAN was typically 30 to 50% narrower than HSE06's, which may itself be too wide.", "With spin–orbit coupling a gap in r²SCAN is usually too narrow, so it needn't be nearer the real one than the gap without."], "values": {"sites": {"K": {"Vzz_1e21_V_per_m2": -4.56, "asymmetry": 0.01, "isotope": "39K", "quadrupole_coupling_size_MHz": 6.64, "highest_NQR_line_MHz": 3.32}, "Mg": {"Vzz_1e21_V_per_m2": 1.44, "asymmetry": 0.04, "Vzz_axis": "at 65° to its shortest bond (to O)", "isotope": "25Mg", "quadrupole_coupling_size_MHz": 6.95, "highest_NQR_line_MHz": 2.09}, "Pt": {"Vzz_1e21_V_per_m2": null}, "O1": {"Vzz_1e21_V_per_m2": -12.6, "asymmetry": 0.49, "isotope": "17O", "quadrupole_coupling_size_MHz": 7.82, "highest_NQR_line_MHz": 2.25}, "O2": {"Vzz_1e21_V_per_m2": -12.9, "asymmetry": 0.49, "isotope": "17O", "quadrupole_coupling_size_MHz": 7.97, "highest_NQR_line_MHz": 2.29}}}, "structure": {"cell": {"a": 5.352, "b": 9.354, "c": 6.301, "beta": 106.42}, "sites": [["K", "4g", 0, 0.1653, 0], ["Mg", "2c", 0, 0, 0.5], ["Pt", "4h", 0, 0.334, 0.5], ["O", "4i", 0.2845, 0, 0.3319], ["O", "8j", 0.2246, 0.1709, 0.6674]], "relaxed_in": "r²SCAN", "starting_structure": "a guess, made by putting other elements into another crystal's structure, and relaxing or resizing it with learned potentials"}, "ground_state": {"method": "r²SCAN", "program": "dft", "energy_above_hull_meV_per_atom": 0, "magnetic_order": "none"}, "notes_on_the_results": {"notes": ["In 10²¹ V/m², Vzz comes out as −0.31 (asymmetry 0.58) at Pt. That isn't given as a value, since it's what is left of large parts that cancel, on which our codes have disagreed."]}, "run_times": {"this_property": ["r²SCAN single point with electric field gradients (11 atoms, 240 k-points): 16 s on 4 vCPUs (Intel Xeon)."]}}